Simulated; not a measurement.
{"material": "amorphous SiO₂/largely crystalline HfO₂ with an oxide layer of 75% Li and 25% Pr", "family": "dipole layers between amorphous silica and largely crystalline hafnia", "design": {"dopant": "Pr", "codopant": "Li", "share": 75}, "added_cations_1e14_per_cm2": {"Li": 5.44, "Pr": 1.81}, "method": "Learned potentials made this structure. NEP89 quenched the two films, and PET-MAD relaxed them, and then, with every mass set to 25 u, melted the middle of the stack at 5000 K, held it at 3200 K for 4.5 ps, cooled it to 1400 K in 9 ps and then to 100 K, and relaxed it. r²SCAN in our DFT code at 500 eV (PAW, Γ point, dipole correction) then relaxed it for up to 12 steps, towards 0.12 eV/Å. Atoms tagged 0 stayed where the potentials put them, and those tagged 2 moved as one body. The undoped stacks' and crystalline oxides' values were calculated beforehand in our DFT code, with the same PAW files. A threshold shift is the vacuum step of a blank, which is the same stack with a layer of HfO₂, less this stack's. The learned potential is poor for open 4f shells, so it melted La in place of Pr, and only the DFT relaxation tells the two apart. There Pr is trivalent, with its 4f electrons held in the core, so their levels are left out of the gap.", "check_against_measurements": "This method missed its check: for six elements, differences between mean shifts were 0.32 V off, where 0.25 was allowed and predicting no change gives 0.44. That supports a large change's direction, and not its size. The other quantities are unchecked. No measured shift was compared for Li. No measured shift was compared for Pr.", "limits": "There is no silicon channel, gate metal or fixed charge, and the layer was put at the interface by hand. The potentials have no explicit long-range electrostatics. PET-MAD's energies favour large dipoles more than r²SCAN's do, so it probably exaggerates differences between layers. The slab's free faces can set its gap. The melt's height is fixed by an assumed volume for each oxide, which the added thickness mostly repeats.", "note": "This is one small glass. Its step scatters from glass to glass by 0.6 to 1.2 V, depending on the layer, so only the mean of many is a prediction. A state's shares are as our DFT code divides it among the atoms, and another division would give other shares.", "caution": "Some of these results are doubtful; see the notes after them.", "zero_of_the_shifts": "The blank only adds HfO₂ to HfO₂, which should shift nothing, yet its vacuum step lies 0.26 ± 0.05 V from that of the stack with no layer, for an unknown cause. So the zero of these shifts is unsure by about that much, and those from the blank were mostly more negative than the measured ones.", "threshold_shift_of_all_cells_V": {"mean": -0.906, "standard_error": 0.068, "cells": 128, "mean_from_the_stack_with_no_layer": -0.641}, "r2SCAN": {"vacuum_step_hafnia_less_silica_eV": -1.211, "slab_gap_eV": 4.347, "highest_filled_state_shares": {"O": 0.93, "Si": 0.05, "Hf": 0.0, "Li": 0.02, "Pr": 0.0}, "lowest_empty_state_shares": {"O": 0.4, "Si": 0.0, "Hf": 0.6, "Li": 0.0, "Pr": 0.0}, "threshold_shift_V": -0.084, "largest_force_left_eV_per_angstrom": 0.094, "dopants": {"Li": {"effective_coordination_number": 2.92, "oxygen_bond_angstrom": 1.945, "share_of_its_oxygens_on_Si": 0.6, "share_of_its_oxygens_on_Hf": 0.67}, "Pr": {"effective_coordination_number": 4.55, "oxygen_bond_angstrom": 2.362, "share_of_its_oxygens_on_Si": 0.4, "share_of_its_oxygens_on_Hf": 0.7}}, "Si_O_Si_bridges": 40, "oxygens_on_one_Si": 16, "O_O_bonds": 0}, "structure_from_the_learned_potentials": {"cell_angstrom": [10.5, 10.5, 28.0], "elements": "O O Si O O O O Si O O O Si O O O Si O Si Si O O O O O O O Si O Si Si O O O Si O O Si O Si O Si O O O O Si O O Si O Si O O O O Si O O Si O O Si Si O O Si Si O Si Si O O O O Hf O O O O O O O O O Hf Hf O Hf Hf O O Hf O Hf O O O Hf O Hf Hf O O O O O O Hf Hf O O O Hf Hf O O Hf O Hf O O Hf O O O Hf O O O O Hf Hf O Hf O O O Hf O O O O Hf Hf Li O O Li Li O Li O Li Pr Li Pr O O", "tags": "10001001100001100100101100100110101011111001100111110011100001001111001122121112221222121112211211212121222122111212121122221221111222112111212111111111111111", "positions_angstrom": [[6.451, 9.057, 10.0], [10.329, 9.98, 5.532], [3.38, 1.358, 6.235], [6.757, 5.049, 8.429], [0.818, 9.432, 9.936], [6.169, 8.656, 5.732], [4.841, 9.188, 7.914], [3.972, 8.822, 12.029], [2.998, 5.95, 11.66], [3.032, 5.545, 5.307], [8.821, 7.913, 5.608], [7.364, 7.682, 6.275], [7.902, 3.769, 6.46], [8.57, 7.433, 10.396], [3.119, 1.944, 10.491], [0.332, 0.782, 6.35], [10.494, 8.426, 7.64], [4.106, 2.087, 9.276], [10.331, 9.633, 8.729], [9.469, 2.91, 8.456], [7.151, 4.011, 12.657], [4.723, 3.605, 9.056], [5.515, 5.383, 10.756], [5.014, 5.313, 13.402], [10.488, 4.592, 6.752], [1.016, 7.548, 5.341], [10.201, 3.505, 9.784], [3.54, 8.05, 5.969], [9.413, 3.357, 6.895], [4.63, 5.995, 11.945], [9.412, 3.132, 12.957], [0.295, 0.471, 7.954], [0.405, 2.358, 10.578], [10.304, 8.426, 6.01], [4.99, 7.555, 12.188], [1.853, 0.997, 5.914], [9.308, 7.326, 11.878], [1.534, 5.994, 13.818], [3.414, 2.113, 16.258], [8.855, 5.955, 12.684], [10.442, 2.286, 13.893], [9.912, 2.078, 6.028], [6.963, 6.157, 5.971], [6.848, 3.024, 10.309], [0.798, 4.674, 9.227], [3.625, 4.202, 6.073], [1.872, 6.428, 7.472], [0.456, 7.062, 11.609], [7.818, 8.44, 9.347], [3.885, 9.166, 10.421], [6.062, 4.254, 9.678], [10.44, 3.102, 15.311], [3.558, 1.579, 7.842], [3.666, 2.724, 5.383], [5.014, 5.102, 16.915], [5.063, 9.69, 9.421], [5.249, 0.817, 9.572], [4.324, 0.111, 5.768], [2.386, 6.914, 5.988], [5.187, 4.408, 6.44], [7.48, 7.823, 7.874], [1.834, 6.821, 12.489], [4.714, 9.126, 6.313], [2.556, 3.998, 7.296], [2.513, 8.32, 12.588], [8.674, 4.382, 12.244], [5.839, 3.882, 13.614], [1.461, 2.698, 13.39], [6.7, 4.818, 6.817], [1.29, 4.928, 7.708], [9.153, 4.382, 10.699], [8.755, 9.741, 9.128], [6.592, 5.769, 22.629], [1.342, 8.523, 20.868], [1.503, 4.347, 14.966], [1.333, 5.795, 20.677], [3.748, 1.025, 15.089], [9.996, 8.561, 15.257], [6.841, 8.753, 14.863], [4.846, 8.524, 20.857], [4.844, 0.549, 20.672], [6.592, 0.518, 22.624], [4.601, 10.077, 12.812], [3.089, 5.77, 22.623], [10.094, 9.642, 21.166], [8.34, 1.806, 22.261], [3.042, 4.632, 19.068], [8.34, 7.054, 22.259], [1.299, 5.676, 18.539], [4.65, 2.319, 17.316], [4.098, 8.426, 15.298], [4.842, 1.807, 22.255], [4.84, 3.273, 20.866], [5.188, 0.686, 18.571], [5.006, 10.183, 16.898], [10.091, 8.207, 22.693], [6.975, 0.588, 13.968], [8.438, 0.645, 18.497], [6.589, 8.21, 22.68], [4.555, 5.961, 18.611], [4.841, 7.059, 22.25], [8.533, 10.172, 16.739], [6.589, 2.96, 22.69], [6.683, 9.979, 19.086], [1.337, 3.27, 20.866], [10.089, 5.765, 22.629], [8.348, 8.519, 20.868], [8.581, 9.747, 14.394], [10.087, 4.389, 21.159], [10.088, 2.958, 22.686], [10.245, 6.992, 18.449], [10.114, 4.518, 19.06], [8.509, 5.706, 18.494], [3.088, 4.391, 21.159], [10.006, 9.725, 18.98], [3.095, 8.209, 22.68], [1.215, 0.46, 18.429], [10.095, 0.517, 22.638], [9.669, 8.488, 17.189], [5.158, 7.636, 17.716], [3.089, 2.959, 22.686], [3.094, 9.642, 21.155], [8.347, 0.544, 20.681], [4.843, 5.794, 20.673], [1.376, 9.434, 17.05], [1.34, 1.806, 22.258], [3.096, 0.518, 22.622], [1.072, 5.077, 16.696], [3.24, 10.103, 18.909], [8.041, 7.206, 17.195], [6.382, 3.63, 17.154], [6.592, 4.391, 21.16], [8.338, 3.266, 20.866], [1.338, 7.056, 22.257], [2.16, 1.676, 17.172], [10.115, 1.696, 18.247], [8.339, 5.794, 20.677], [3.482, 8.731, 17.214], [2.764, 7.091, 18.21], [6.523, 4.873, 18.981], [1.337, 0.548, 20.677], [6.889, 1.956, 18.292], [6.598, 9.642, 21.155], [5.273, 10.122, 14.796], [0.949, 9.813, 15.118], [8.246, 4.333, 17.087], [10.067, 0.721, 14.069], [1.437, 0.854, 10.084], [1.276, 7.681, 9.823], [6.32, 3.756, 15.131], [9.998, 3.345, 17.194], [5.004, 2.673, 12.973], [1.881, 2.871, 11.481], [6.069, 6.834, 15.638], [3.319, 2.059, 13.552], [6.477, 1.376, 11.775], [3.191, 3.487, 15.432], [8.918, 8.646, 12.714]]}, "structure_after_r2SCAN": {"cell_angstrom": [10.5, 10.5, 28.0], "elements": "O O Si O O O O Si O O O Si O O O Si O Si Si O O O O O O O Si O Si Si O O O Si O O Si O Si O Si O O O O Si O O Si O Si O O O O Si O O Si O O Si Si O O Si Si O Si Si O O O O Hf O O O O O O O O O Hf Hf O Hf Hf O O Hf O Hf O O O Hf O Hf Hf O O O O O O Hf Hf O O O Hf Hf O O Hf O Hf O O Hf O O O Hf O O O O Hf Hf O Hf O O O Hf O O O O Hf Hf Li O O Li Li O Li O Li Pr Li Pr O O", "tags": "10001001100001100100101100100110101011111001100111110011100001001111001122121112221222121112211211212121222122111212121122221221111222112111212111111111111111", "positions_angstrom": [[6.505, 9.084, 9.989], [10.329, 9.98, 5.532], [3.38, 1.358, 6.235], [6.757, 5.049, 8.429], [0.804, 9.429, 9.943], [6.169, 8.656, 5.732], [4.841, 9.188, 7.914], [4.177, 8.88, 12.019], [3.163, 6.055, 11.661], [3.032, 5.545, 5.307], [8.821, 7.913, 5.608], [7.364, 7.682, 6.275], [7.902, 3.769, 6.46], [8.711, 7.506, 10.331], [3.128, 1.912, 10.473], [0.332, 0.782, 6.35], [10.494, 8.426, 7.64], [4.12, 2.082, 9.268], [10.331, 9.633, 8.729], [9.469, 2.91, 8.456], [7.379, 4.173, 12.554], [4.723, 3.605, 9.056], [5.588, 5.401, 10.727], [5.222, 5.34, 13.376], [10.488, 4.592, 6.752], [1.016, 7.548, 5.341], [10.225, 3.502, 9.775], [3.54, 8.05, 5.969], [9.413, 3.357, 6.895], [4.791, 6.046, 11.948], [9.741, 3.473, 13.025], [0.295, 0.471, 7.954], [0.384, 2.348, 10.605], [10.304, 8.426, 6.01], [5.185, 7.604, 12.168], [1.853, 0.997, 5.914], [9.525, 7.482, 11.782], [1.716, 6.158, 13.814], [3.892, 2.257, 16.1], [9.038, 6.158, 12.629], [10.788, 2.485, 13.786], [9.912, 2.078, 6.028], [6.963, 6.157, 5.971], [6.944, 3.051, 10.231], [0.862, 4.626, 9.226], [3.625, 4.202, 6.073], [1.872, 6.428, 7.472], [0.667, 7.155, 11.54], [7.862, 8.465, 9.317], [3.955, 9.172, 10.415], [6.082, 4.248, 9.667], [10.919, 3.16, 15.264], [3.558, 1.579, 7.842], [3.666, 2.724, 5.383], [5.538, 5.241, 16.77], [5.111, 9.705, 9.403], [5.293, 0.832, 9.541], [4.324, 0.111, 5.768], [2.386, 6.914, 5.988], [5.187, 4.408, 6.44], [7.48, 7.823, 7.874], [2.015, 6.951, 12.473], [4.714, 9.126, 6.313], [2.556, 3.998, 7.296], [2.719, 8.439, 12.632], [8.891, 4.572, 12.223], [6.1, 3.918, 13.514], [1.789, 2.888, 13.226], [6.7, 4.818, 6.817], [1.29, 4.928, 7.708], [9.264, 4.482, 10.661], [8.749, 9.796, 9.068], [7.13, 5.939, 22.459], [1.879, 8.693, 20.699], [1.932, 4.442, 14.838], [1.871, 5.965, 20.507], [4.13, 1.12, 14.953], [10.455, 8.738, 15.055], [7.286, 8.942, 14.754], [5.383, 8.695, 20.687], [5.382, 0.72, 20.502], [7.13, 0.689, 22.455], [4.912, 10.151, 12.686], [3.627, 5.94, 22.453], [10.632, 9.813, 20.996], [8.878, 1.976, 22.092], [3.578, 4.79, 18.911], [8.878, 7.225, 22.089], [1.825, 5.825, 18.377], [5.156, 2.443, 17.134], [4.572, 8.526, 15.147], [5.379, 1.978, 22.086], [5.378, 3.444, 20.696], [5.707, 0.824, 18.396], [5.496, 10.323, 16.725], [10.629, 8.378, 22.524], [7.344, 0.731, 13.787], [8.959, 0.798, 18.332], [7.127, 8.38, 22.511], [5.08, 6.114, 18.449], [5.379, 7.23, 22.08], [9.029, 10.343, 16.555], [7.127, 3.13, 22.52], [7.209, 10.128, 18.912], [1.875, 3.441, 20.696], [10.626, 5.936, 22.459], [8.885, 8.69, 20.698], [8.995, 9.938, 14.265], [10.624, 4.56, 20.989], [10.626, 3.128, 22.516], [10.773, 7.139, 18.212], [10.625, 4.683, 18.9], [9.026, 5.852, 18.302], [3.626, 4.561, 20.989], [10.514, 9.859, 18.798], [3.633, 8.379, 22.51], [1.73, 0.604, 18.264], [10.633, 0.687, 22.468], [10.157, 8.638, 16.992], [5.665, 7.792, 17.554], [3.627, 3.129, 22.516], [3.632, 9.812, 20.985], [8.885, 0.714, 20.511], [5.38, 5.965, 20.503], [1.89, 9.602, 16.855], [1.878, 1.976, 22.088], [3.634, 0.688, 22.453], [1.579, 5.116, 16.594], [3.759, 10.238, 18.751], [8.539, 7.351, 17.002], [6.89, 3.755, 16.99], [7.129, 4.561, 20.99], [8.876, 3.436, 20.696], [1.876, 7.227, 22.088], [2.667, 1.862, 17.07], [10.633, 1.842, 18.131], [8.877, 5.964, 20.507], [3.961, 8.877, 17.053], [3.275, 7.233, 18.03], [7.053, 5.023, 18.817], [1.875, 0.718, 20.507], [7.403, 2.095, 18.128], [7.136, 9.813, 20.985], [5.696, 10.251, 14.65], [1.42, 9.944, 14.901], [8.739, 4.498, 16.887], [10.42, 0.917, 13.866], [1.438, 0.825, 10.197], [1.395, 7.721, 9.724], [6.683, 3.741, 14.991], [10.553, 3.51, 17.113], [5.302, 2.71, 12.825], [1.954, 3.001, 11.331], [6.534, 6.995, 15.509], [3.603, 2.103, 13.349], [6.685, 1.327, 11.611], [3.656, 3.609, 15.243], [9.207, 8.847, 12.558]]}, "notes_on_the_results": {"known_limit": "Where our DFT code holds a lanthanide's 4f shell in the core, it uses pslibrary's PAW files with an added f projector. That projector was set by agreement with VASP, so a repeat in VASP isn't wholly independent. "}, "run_times": ["melt and quench of 2 cells with the learned potential PET-MAD, 64 runs (158 atoms): 2,025 to 6,160 s each on 4 vCPUs (AMD EPYC, Intel Xeon).", "r²SCAN relaxation in our DFT code, 128 runs (158 atoms): 114 to 981 s each on 16 vCPUs (AMD EPYC, Intel Xeon).", "HSE06 single point in our DFT code, 4 runs (158 atoms): 711 to 928 s each on 16 vCPUs (Intel Xeon)."]}